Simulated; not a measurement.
{"formula": "BaTa6O16", "space_group": "Amm2", "property": "electric field gradients and quadrupole couplings", "method": {"name": "r²SCAN", "program": "dft", "known_error": "In our tests on 74 crystals, 83 quadrupole couplings of various elements lay typically 10% from the measured ones, and within 25% four times in five, though small ones can be far off."}, "notes": ["The gradients are for atoms at rest. Vzz is the tensor's principal value of largest size. A coupling is the size of eQVzz/h, for the isotope's tabulated quadrupole moment Q (Stone, IAEA, INDC(NDS)-0833, 2021). A site's number counts its element's sites in the structure's order.", "Spin–orbit coupling is left out, which can move the gradients at and beside Ta. In our tests it moved some heavy elements' by next to nothing, and Bi's in Bi₂Se₃ by over half.", "The remaining notes are on the crystal's structure and ground state.", "The gap in r²SCAN is typically 20 to 30% too narrow, by our tests."], "caution": "Some of these results are doubtful; see the notes after them.", "values": {"sites": {"Ba": {"Vzz_1e21_V_per_m2": 13.9, "asymmetry": 0.9, "isotope": "137Ba", "quadrupole_coupling_size_MHz": 79.1, "highest_NQR_line_MHz": 44.6}, "Ta1": {"Vzz_1e21_V_per_m2": 25.9, "asymmetry": 0.35, "isotope": "181Ta", "quadrupole_coupling_size_MHz": 1984, "highest_NQR_line_MHz": 420}, "Ta2": {"Vzz_1e21_V_per_m2": -40.2, "asymmetry": 0.05, "isotope": "181Ta", "quadrupole_coupling_size_MHz": 3079, "highest_NQR_line_MHz": 660}, "Ta3": {"Vzz_1e21_V_per_m2": -25.6, "asymmetry": 0.68, "isotope": "181Ta", "quadrupole_coupling_size_MHz": 1963, "highest_NQR_line_MHz": 400}, "Ta4": {"Vzz_1e21_V_per_m2": -18.3, "asymmetry": 0.94, "isotope": "181Ta", "quadrupole_coupling_size_MHz": 1406, "highest_NQR_line_MHz": 272}, "O1": {"Vzz_1e21_V_per_m2": 1.4, "asymmetry": 0.45, "Vzz_axis": "along a (towards a neighbouring Ta)", "isotope": "17O", "quadrupole_coupling_size_MHz": 0.865, "highest_NQR_line_MHz": 0.25}, "O2": {"Vzz_1e21_V_per_m2": 0.81, "asymmetry": 0.49, "Vzz_axis": "along a (towards a neighbouring Ta)", "isotope": "17O", "quadrupole_coupling_size_MHz": 0.499, "highest_NQR_line_MHz": 0.144}, "O3": {"Vzz_1e21_V_per_m2": -3.87, "asymmetry": 0.48, "Vzz_axis": "along a", "isotope": "17O", "quadrupole_coupling_size_MHz": 2.4, "highest_NQR_line_MHz": 0.69}, "O4": {"Vzz_1e21_V_per_m2": -5.75, "asymmetry": 0.47, "Vzz_axis": "along a", "isotope": "17O", "quadrupole_coupling_size_MHz": 3.56, "highest_NQR_line_MHz": 1.03}, "O5": {"Vzz_1e21_V_per_m2": 2.9, "asymmetry": 0.73, "Vzz_axis": "along a (towards a neighbouring Ta)", "isotope": "17O", "quadrupole_coupling_size_MHz": 1.79, "highest_NQR_line_MHz": 0.496}, "O6": {"Vzz_1e21_V_per_m2": -1.15, "asymmetry": 0.46, "Vzz_axis": "at 90° to its shortest bond (to Ta)", "isotope": "17O", "quadrupole_coupling_size_MHz": 0.712, "highest_NQR_line_MHz": 0.206}, "O7": {"Vzz_1e21_V_per_m2": -3.29, "asymmetry": 0.85, "Vzz_axis": "along a", "isotope": "17O", "quadrupole_coupling_size_MHz": 2.04, "highest_NQR_line_MHz": 0.553}, "O8": {"Vzz_1e21_V_per_m2": -3.42, "asymmetry": 0.59, "Vzz_axis": "along a", "isotope": "17O", "quadrupole_coupling_size_MHz": 2.12, "highest_NQR_line_MHz": 0.599}, "O9": {"Vzz_1e21_V_per_m2": 2.72, "asymmetry": 0.68, "Vzz_axis": "at 16° to its shortest bond (to Ta)", "isotope": "17O", "quadrupole_coupling_size_MHz": 1.69, "highest_NQR_line_MHz": 0.47}, "O10": {"Vzz_1e21_V_per_m2": -5.56, "asymmetry": 0.28, "Vzz_axis": "along a", "isotope": "17O", "quadrupole_coupling_size_MHz": 3.44, "highest_NQR_line_MHz": 1.02}}}, "structure": {"cell": {"a": 3.882, "b": 10.283, "c": 15.124}, "sites": [["Ba", "2a", 0, 0, -0.0001], ["Ta", "2b", 0.5, 0, 0.1943], ["Ta", "2b", 0.5, 0, 0.4074], ["Ta", "4e", 0.5, 0.1852, 0.5848], ["Ta", "4e", 0.5, 0.1858, 0.8334], ["O", "2a", 0, 0, 0.1856], ["O", "2a", 0, 0, 0.4032], ["O", "2b", 0.5, 0, 0.5427], ["O", "2b", 0.5, 0, 0.8777], ["O", "4d", 0, 0.1763, 0.8516], ["O", "4d", 0, 0.1908, 0.5812], ["O", "4e", 0.5, 0.1225, 0.2944], ["O", "4e", 0.5, 0.1269, 0.0951], ["O", "4e", 0.5, 0.1504, 0.7112], ["O", "4e", 0.5, 0.1983, 0.4473]], "relaxed_in": "r²SCAN", "starting_structure": "a calculated one from the Materials Project"}, "ground_state": {"method": "r²SCAN", "program": "dft", "energy_above_hull_meV_per_atom": 7, "magnetic_order": "none"}, "notes_on_the_results": {"notes": ["By Löwdin's projections, O10's p orbital along the axis of Vzz holds 1.74 electrons, and the two across it 1.63 each on average; O3's p orbital along the axis of Vzz holds 1.72 electrons, and the two across it 1.63 each on average; O4's p orbital along the axis of Vzz holds 1.73 electrons, and the two across it 1.63 each on average. These counts move charge from anions to cations, so they compare only between sites with like neighbours, and to about 0.03 electron. So small an imbalance says little about the gradient.", "Where the asymmetry is near 1, Vzz's sign and axis say little."]}, "run_times": {"this_property": ["r²SCAN single point with electric field gradients (23 atoms, 128 k-points): 54 s on 4 vCPUs (AMD EPYC).", "r²SCAN single point (23 atoms, 128 k-points): 68 s on 4 vCPUs (Intel Xeon).", "Together these used 8.1 vCPU-minutes."]}}